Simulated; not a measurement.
{"subject": "A step of wet etching: the Si–N bond of Si(NH₂)₂F–NHSiH₃, attacked in water by OH⁻, with 6 further water molecules", "context": "The cluster is a free molecule that stands for one site of silicon nitride, with no lattice to hold it. The etchant is met in TMAH, KOH and ammonia baths. Clusters and etchants are crossed systematically, so this needn't be a workable etch, and one step's rate isn't a film's etch rate.", "cluster_smiles": "N[Si:1](N)(F)[NH:2][SiH3]", "etchant_smiles": "[OH-:3]", "numbered_atoms": "1 is the centre, 2 leaves it, and 3 or an atom like it attacks. Protons on N, O, S and halogens are free to move, so the names are of the starting forms.", "total_charge": -1, "method": {"search": "A learned potential (OrbMol-v2), with a correction for the solvent that we fitted to DFT, searched at random for the complexes, intermediates and saddles, with protons passing directly or by way of the other molecules. It kept only paths on which the named etchant breaks the named bond, though a water may bind the centre too, and which leave the cluster's other bonds whole. So an attack by another of the molecules, on another bond or on a capping group may be faster. Most of that search ran on a quicker network that we taught to copy the potential, which then refined the lowest. All structures are closed shells, so no path by way of radicals, or of the solid's own electrons and holes, was searched.", "structures_and_vibrations": "B3LYP-D4 in PySCF, in a C-PCM continuum of water with SMD's radii (but at least 2 Å for metals), then converged the lowest candidates, followed each saddle downhill to both its ends by relaxations in short steps, and gave the vibrations, by differences of its forces. Its basis is def2-SVP on H to F, and def2-TZVP on heavier atoms without the main groups' f functions, with diffuse functions on N, chalcogens and halogens. Every structure, vibration and energy here is from DFT or beyond. ", "energies": "Final energies are single points by PySCF, in the def2-TZVPD basis with density fitting, in SMD's continuum of water at 25 °C, with SMD18's radii for Br and I and at least 2 Å for each metal. Elements past Kr have def2's scalar-relativistic core potentials, and there is no other relativity, no spin–orbit coupling and no counterpoise correction. The second continuum is C-PCM, with 1.2 times the van der Waals radii (1.32 Å for H, and at least 2.4 Å for metals) and no surface tensions. The values in a vacuum are on the same structures. There most ions with two or more negative charges don't bind their last electrons, which only the basis holds in. CCSD(T) is a composite estimate of its basis limit in a vacuum, with ωB97M-V's solvation energy added: Hartree–Fock in quadruple zeta, MP2's correlation extrapolated from triple and quadruple zeta (both by PySCF), and Psi4's DLPNO-CCSD(T) less its local MP2 in triple zeta, with its normal cut-offs, but for a tight one on pairs and looser ones on triples. The bases are jun-cc-pV(n+d)Z for H, B to F and Al to Cl, cc-pwCVnZ for the d block, and aug-cc-pwCVnZ less its highest diffuse shell for the heavier p block, with core potentials from Cu on. The d block's outer cores and the heavier p block's d shells are correlated, and other cores are frozen. On 14 small reactions of ours, the local approximation was 0.014 eV (0.6% of their mean size) from canonical CCSD(T) on average, and at most 0.04 eV (3%), and bound every complex a little too weakly.", "charges_and_bond_orders": "Charges, Wiberg's bond orders (both in intrinsic atomic orbitals) and frontier levels are ωB97M-V's in SMD. Atoms are numbered by their lines in that point's own structure, and angles are in degrees.", "free_energies": "A free energy adds to each method's energy the zero-point and thermal terms of a rigid rotor and harmonic oscillator, with Grimme's free-rotor entropy for soft modes, at 1 mol/L. Each state is the lowest arrangement that was found for it, with no symmetry number or entropy of conformers, so values are for one bond. Changes of conformer and of hydrogen bonds, the moves of protons away from an intermediate's centre or within the reactants' and products' complexes, and a metal's uptake of water are all taken to be fast.", "barriers_and_rates": "The barrier is the largest rise in free energy along the path, from the separate reactants, their complex, or any intermediate that is reached before that rise's top. B3LYP-D4, with estimated thermal terms, judges which minima off the path are so reached. But where such a minimum seemed deep enough to raise the barrier, and its way in lay within about 30 kJ/mol of that top, ωB97M-V at 25 °C settles it for all methods. Every method's barrier is along the path that is lowest by ωB97M-V, which needn't be its own lowest. Rates are Eyring's, with no tunnelling or recrossing. The continuum is that of pure water at 25 °C at every temperature, which is a rough stand-in for a hot or concentrated bath, and its own entropy is counted in the energy. Bringing molecules together costs a gas's entropy here, so a barrier from the separate reactants probably grows too fast with temperature, by roughly 15 kJ/mol in 100 K, and these rates give no reliable activation energy."}, "known_errors": "These calculations missed their check against measurements, in every method. On 31 measured rates of molecules in water, ωB97M-V's barriers are 13 kJ/mol (17%) off on average, which is over a hundredfold in rate. It orders 49 of 53 clearly different pairs of molecules' rates rightly, but its differences are about as far off as the measured ones are large. Against 19 etch rates of Si, Ge and their compounds, each taken as one site's barrier, it's 27 kJ/mol (30%) off, and orders only 16 of 21 clear pairs rightly, so it doesn't predict selectivities. Its 22 activation energies are 30 kJ/mol (51%) too low on average. No molecule tested an oxidation, fluoride's attack on Si, or any bond of Si or Ge but Si–O, and nothing tested HfO₂, ZrO₂, a low-k film or any III–V compound but AlN. For Si–N bonds, ωB97M-V's barriers are 38 kJ/mol (40%) too low on average against six etch rates of silicon nitride, and they wrongly make it faster than silica in dilute HF. Water's own path also runs in such a bath, so a barrier above water's doesn't mean that this etchant slows the step. In our own tests, three new searches in place of the one, with an earlier and less thorough way of following them up, moved 102 barriers by 4 kJ/mol (6%) on average, 13 of them by over 10, and by at most 26. Converging and vibrating the structures again in a triple-zeta basis on every atom moved 21 smaller cases' barriers by 1.2 kJ/mol (1.4%) on average, and by at most 4. The forces leave out the grid's response. Adding it, on a finer grid, moved 34 structures' free energies by 0.3 kJ/mol on average (0.4% of a typical barrier), and by at most 3.", "separate_reactants": {"about": "The zero of every level is the cluster alone at 1 mol/L, and the etchant together with its waters at 1 mol/L, each in the continuum. The etchant's waters are arranged as in a further search, for forms with fewer hydrogen bonds, whose softer vibrations lower the free energy. ", "cluster": {"centre": "Si2", "centre's_charge": 1.85, "centre's_neighbours": [{"atoms": "Si2–N5", "group": "NH(Si), which leaves", "length_ang": 1.715, "bond_order": 0.76, "charge": -1.21, "hydrogen_bonds_accepted": 0}, {"atoms": "Si2–N1", "group": "NH₂", "length_ang": 1.704, "bond_order": 0.82, "charge": -1.06, "hydrogen_bonds_accepted": 0, "angle_from_the_leaving_atom": 121}, {"atoms": "Si2–N3", "group": "NH₂", "length_ang": 1.691, "bond_order": 0.86, "charge": -1.05, "hydrogen_bonds_accepted": 0, "angle_from_the_leaving_atom": 106}, {"atoms": "Si2–F4", "group": "F", "length_ang": 1.635, "bond_order": 0.59, "charge": -0.6, "hydrogen_bonds_accepted": 0, "angle_from_the_leaving_atom": 104}], "highest_filled_eV": -9.524, "lowest_empty_eV": 0.815}, "etchant_with_its_waters": {"molecules": "OH⁻ + 6 H₂O", "highest_filled_eV": -10.06}}, "mechanism": "associative: the centre takes a new group, and the bond breaks afterwards", "lowest_path_found": [{"point": "the reactants' complex", "molecules": "Si₂H₈N₃F + OH⁻ + 6 H₂O", "free_energy_at_25_C_kJ_per_mol": {"ωB97M-V": 34.0, "PBE0-D3(BJ)": 26.9, "r²SCAN-D4": 26.1, "LC-ωPBE-D3(BJ)": 37.7, "ωB97M-V in C-PCM": 30.0}, "energy_without_thermal_terms_by_ωB97M-V_kJ_per_mol": -43.7, "centre": "Si2", "centre's_charge": 1.85, "centre's_neighbours": [{"atoms": "Si2–N5", "group": "NH(Si), which leaves", "length_ang": 1.704, "bond_order": 0.8, "charge": -1.21, "hydrogen_bonds_accepted": 0}, {"atoms": "Si2–N1", "group": "NH₂", "length_ang": 1.711, "bond_order": 0.79, "charge": -1.05, "hydrogen_bonds_accepted": 1, "angle_from_the_leaving_atom": 117}, {"atoms": "Si2–N3", "group": "NH₂", "length_ang": 1.708, "bond_order": 0.82, "charge": -1.03, "hydrogen_bonds_accepted": 1, "angle_from_the_leaving_atom": 108}, {"atoms": "Si2–F4", "group": "F", "length_ang": 1.635, "bond_order": 0.59, "charge": -0.6, "hydrogen_bonds_accepted": 0, "angle_from_the_leaving_atom": 104}]}, {"point": "saddle 1", "what": "Between the two ends of its descents, Si2–O7 forms and H30 moves from O7 to O11.", "unstable_mode_per_cm": "105i", "that_mode_mostly_changes": ["Si2–O7"], "free_energy_at_25_C_kJ_per_mol": {"ωB97M-V": 51.9, "PBE0-D3(BJ)": 52.5, "r²SCAN-D4": 44.7, "LC-ωPBE-D3(BJ)": 61.0, "ωB97M-V in C-PCM": 47.9}, "energy_without_thermal_terms_by_ωB97M-V_kJ_per_mol": -30.1, "centre": "Si2", "centre's_charge": 1.84, "centre's_neighbours": [{"atoms": "Si2–N5", "group": "NH(Si), which leaves", "length_ang": 1.72, "bond_order": 0.76, "charge": -1.2, "hydrogen_bonds_accepted": 0}, {"atoms": "Si2–N1", "group": "NH₂", "length_ang": 1.711, "bond_order": 0.82, "charge": -1.05, "hydrogen_bonds_accepted": 0, "angle_from_the_leaving_atom": 120}, {"atoms": "Si2–N3", "group": "NH₂", "length_ang": 1.733, "bond_order": 0.76, "charge": -1.01, "hydrogen_bonds_accepted": 1, "angle_from_the_leaving_atom": 118}, {"atoms": "Si2–F4", "group": "F", "length_ang": 1.652, "bond_order": 0.57, "charge": -0.61, "hydrogen_bonds_accepted": 0, "angle_from_the_leaving_atom": 99}, {"atoms": "Si2–O7", "group": "OH₂", "length_ang": 2.647, "bond_order": 0.11, "charge": -0.83, "hydrogen_bonds_accepted": 0, "angle_from_the_leaving_atom": 78}]}, {"point": "intermediate 1", "what": "an adduct", "molecules": "Si₂H₉N₃OF⁻ + 6 H₂O", "free_energy_at_25_C_kJ_per_mol": {"ωB97M-V": -10.6, "PBE0-D3(BJ)": -8.8, "r²SCAN-D4": -13.8, "LC-ωPBE-D3(BJ)": -8.0, "ωB97M-V in C-PCM": -10.3}, "energy_without_thermal_terms_by_ωB97M-V_kJ_per_mol": -97.6, "centre": "Si2", "centre's_charge": 1.77, "centre's_neighbours": [{"atoms": "Si2–N5", "group": "NH(Si), which leaves", "length_ang": 1.751, "bond_order": 0.73, "charge": -1.18, "hydrogen_bonds_accepted": 0}, {"atoms": "Si2–N1", "group": "NH₂", "length_ang": 1.766, "bond_order": 0.71, "charge": -0.99, "hydrogen_bonds_accepted": 1, "angle_from_the_leaving_atom": 123}, {"atoms": "Si2–N3", "group": "NH₂", "length_ang": 1.769, "bond_order": 0.7, "charge": -0.99, "hydrogen_bonds_accepted": 1, "angle_from_the_leaving_atom": 118}, {"atoms": "Si2–F4", "group": "F", "length_ang": 1.778, "bond_order": 0.42, "charge": -0.66, "hydrogen_bonds_accepted": 0, "angle_from_the_leaving_atom": 88}, {"atoms": "Si2–O12", "group": "OH", "length_ang": 1.788, "bond_order": 0.52, "charge": -0.87, "hydrogen_bonds_accepted": 2, "angle_from_the_leaving_atom": 93}]}, {"point": "saddle 2", "what": "Between the two ends of its descents, H33 moves from O7 to N5.", "unstable_mode_per_cm": "1011i", "that_mode_mostly_changes": ["O7–H33", "N5–H33"], "free_energy_at_25_C_kJ_per_mol": {"ωB97M-V": 25.4, "PBE0-D3(BJ)": 18.8, "r²SCAN-D4": 13.4, "LC-ωPBE-D3(BJ)": 23.0, "ωB97M-V in C-PCM": 30.2}, "energy_without_thermal_terms_by_ωB97M-V_kJ_per_mol": -56.8, "centre": "Si2", "centre's_charge": 1.79, "centre's_neighbours": [{"atoms": "Si2–N5", "group": "NH₂(Si), which leaves", "length_ang": 1.921, "bond_order": 0.49, "charge": -1.05, "hydrogen_bonds_accepted": 0}, {"atoms": "Si2–N1", "group": "NH₂", "length_ang": 1.745, "bond_order": 0.75, "charge": -1.01, "hydrogen_bonds_accepted": 1, "angle_from_the_leaving_atom": 92}, {"atoms": "Si2–N3", "group": "NH₂", "length_ang": 1.754, "bond_order": 0.74, "charge": -1.0, "hydrogen_bonds_accepted": 1, "angle_from_the_leaving_atom": 90}, {"atoms": "Si2–F4", "group": "F", "length_ang": 1.75, "bond_order": 0.46, "charge": -0.67, "hydrogen_bonds_accepted": 0, "angle_from_the_leaving_atom": 178}, {"atoms": "Si2–O12", "group": "OH", "length_ang": 1.708, "bond_order": 0.65, "charge": -0.87, "hydrogen_bonds_accepted": 1, "angle_from_the_leaving_atom": 89}], "other_changing_bonds": [{"atoms": "N5–H33", "length_ang": 1.257, "bond_order": 0.47}, {"atoms": "O7–H33", "length_ang": 1.271, "bond_order": 0.39}]}, {"point": "intermediate 2", "what": "an adduct", "molecules": "Si₂H₁₀N₃OF + OH⁻ + 5 H₂O", "free_energy_at_25_C_kJ_per_mol": {"ωB97M-V": 20.4, "PBE0-D3(BJ)": 20.3, "r²SCAN-D4": 14.8, "LC-ωPBE-D3(BJ)": 19.6, "ωB97M-V in C-PCM": 31.4}, "energy_without_thermal_terms_by_ωB97M-V_kJ_per_mol": -64.1, "centre": "Si2", "centre's_charge": 1.8, "centre's_neighbours": [{"atoms": "Si2–N5", "group": "NH₂(Si), which leaves", "length_ang": 2.068, "bond_order": 0.36, "charge": -0.95, "hydrogen_bonds_accepted": 0}, {"atoms": "Si2–N1", "group": "NH₂", "length_ang": 1.748, "bond_order": 0.75, "charge": -1.0, "hydrogen_bonds_accepted": 1, "angle_from_the_leaving_atom": 88}, {"atoms": "Si2–N3", "group": "NH₂", "length_ang": 1.744, "bond_order": 0.76, "charge": -1.02, "hydrogen_bonds_accepted": 1, "angle_from_the_leaving_atom": 89}, {"atoms": "Si2–F4", "group": "F", "length_ang": 1.712, "bond_order": 0.49, "charge": -0.66, "hydrogen_bonds_accepted": 0, "angle_from_the_leaving_atom": 180}, {"atoms": "Si2–O11", "group": "OH", "length_ang": 1.661, "bond_order": 0.7, "charge": -0.92, "hydrogen_bonds_accepted": 1, "angle_from_the_leaving_atom": 85}]}, {"point": "saddle 3", "what": "Between the two ends of its descents, Si2–N5 breaks and H29 moves from O11 to O13.", "unstable_mode_per_cm": "572i", "that_mode_mostly_changes": ["O13–H29", "O11–H29"], "free_energy_at_25_C_kJ_per_mol": {"ωB97M-V": 16.6, "PBE0-D3(BJ)": 14.6, "r²SCAN-D4": 7.8, "LC-ωPBE-D3(BJ)": 15.3, "ωB97M-V in C-PCM": 25.8}, "energy_without_thermal_terms_by_ωB97M-V_kJ_per_mol": -61.4, "note": "By ωB97M-V, with the thermal terms, it lies under a neighbouring minimum, and so is no barrier from that side.", "centre": "Si2", "centre's_charge": 1.8, "centre's_neighbours": [{"atoms": "Si2–N5", "group": "NH₂(Si), which leaves", "length_ang": 2.105, "bond_order": 0.34, "charge": -0.95, "hydrogen_bonds_accepted": 0}, {"atoms": "Si2–N1", "group": "NH₂", "length_ang": 1.752, "bond_order": 0.75, "charge": -1.0, "hydrogen_bonds_accepted": 1, "angle_from_the_leaving_atom": 88}, {"atoms": "Si2–N3", "group": "NH₂", "length_ang": 1.75, "bond_order": 0.75, "charge": -1.01, "hydrogen_bonds_accepted": 1, "angle_from_the_leaving_atom": 88}, {"atoms": "Si2–F4", "group": "F", "length_ang": 1.716, "bond_order": 0.49, "charge": -0.66, "hydrogen_bonds_accepted": 0, "angle_from_the_leaving_atom": 179}, {"atoms": "Si2–O11", "group": "OH", "length_ang": 1.642, "bond_order": 0.76, "charge": -0.96, "hydrogen_bonds_accepted": 1, "angle_from_the_leaving_atom": 85}], "other_changing_bonds": [{"atoms": "O11–H29", "length_ang": 1.154, "bond_order": 0.47}, {"atoms": "O13–H29", "length_ang": 1.272, "bond_order": 0.38}]}, {"point": "the products' complex", "molecules": "SiH₆N₂O₂F⁻ + SiH₅N + 5 H₂O", "free_energy_at_25_C_kJ_per_mol": {"ωB97M-V": -44.7, "PBE0-D3(BJ)": -42.1, "r²SCAN-D4": -52.1, "LC-ωPBE-D3(BJ)": -40.6, "ωB97M-V in C-PCM": -35.9}, "energy_without_thermal_terms_by_ωB97M-V_kJ_per_mol": -131.5, "centre": "Si2", "centre's_charge": 1.82, "centre's_neighbours": [{"atoms": "Si2–N5", "group": "NH₂(Si), which leaves", "length_ang": 4.791, "bond_order": 0, "charge": -1.02, "hydrogen_bonds_accepted": 1}, {"atoms": "Si2–N1", "group": "NH₂", "length_ang": 1.761, "bond_order": 0.71, "charge": -1.01, "hydrogen_bonds_accepted": 1}, {"atoms": "Si2–N3", "group": "NH₃", "length_ang": 2.044, "bond_order": 0.37, "charge": -0.77, "hydrogen_bonds_accepted": 0}, {"atoms": "Si2–F4", "group": "F", "length_ang": 1.755, "bond_order": 0.46, "charge": -0.63, "hydrogen_bonds_accepted": 1}, {"atoms": "Si2–O7", "group": "O", "length_ang": 1.612, "bond_order": 0.87, "charge": -1.05, "hydrogen_bonds_accepted": 3}, {"atoms": "Si2–O10", "group": "OH", "length_ang": 1.691, "bond_order": 0.68, "charge": -0.93, "hydrogen_bonds_accepted": 0}]}], "barrier": {"at_25_C_kJ_per_mol": {"ωB97M-V": 51.9, "PBE0-D3(BJ)": 52.5, "r²SCAN-D4": 44.7, "LC-ωPBE-D3(BJ)": 61.0, "ωB97M-V in C-PCM": 47.9}, "range_over_the_methods_kJ_per_mol": 16.3, "that_range_as_percent_of_ωB97M-V's_barrier": 31, "by_ωB97M-V_it_runs": "from the separate reactants to saddle 1", "its_parts_by_ωB97M-V_kJ_per_mol": {"energy_in_a_vacuum": -87.4, "the_continuum": 57.3, "zero_point_energy": 17.3, "thermal_enthalpy": -6.9, "minus_T_times_entropy": 71.7}, "the_same_rise_by_the_structures'_B3LYP-D4_kJ_per_mol": 54.6}, "rates": [{"celsius": 25, "barrier_by_ωB97M-V_kJ_per_mol": 51.9, "log10_of_the_rate_per_second_with_1_mol_per_L_of_etchant": {"ωB97M-V": 3.7, "PBE0-D3(BJ)": 3.6, "r²SCAN-D4": 5.0, "LC-ωPBE-D3(BJ)": 2.1, "ωB97M-V in C-PCM": 4.4}, "log10_of_the_dilute_rate_constant_from_the_separate_reactants_by_ωB97M-V_L_per_mol_s": 3.7}, {"celsius": 80, "barrier_by_ωB97M-V_kJ_per_mol": 64.6, "log10_of_the_rate_per_second_with_1_mol_per_L_of_etchant": {"ωB97M-V": 3.3, "PBE0-D3(BJ)": 3.2, "r²SCAN-D4": 4.4, "LC-ωPBE-D3(BJ)": 2.0, "ωB97M-V in C-PCM": 3.9}}], "another_path": {"mechanism": "associative: the centre takes a new group, and the bond breaks afterwards", "points": ["the reactants' complex", {"point": "saddle 4", "what": "Between the two ends of its descents, Si2–O12 forms.", "unstable_mode_per_cm": "55i", "that_mode_mostly_changes": ["Si2–O12"], "free_energy_at_25_C_kJ_per_mol": {"ωB97M-V": 52.3, "PBE0-D3(BJ)": 53.7, "r²SCAN-D4": 47.4, "LC-ωPBE-D3(BJ)": 57.9, "ωB97M-V in C-PCM": 57.0}, "energy_without_thermal_terms_by_ωB97M-V_kJ_per_mol": -24.8, "centre": "Si2", "centre's_charge": 1.84, "centre's_neighbours": [{"atoms": "Si2–N5", "group": "NH(Si), which leaves", "length_ang": 1.718, "bond_order": 0.76, "charge": -1.2, "hydrogen_bonds_accepted": 0}, {"atoms": "Si2–N1", "group": "NH₂", "length_ang": 1.712, "bond_order": 0.82, "charge": -1.05, "hydrogen_bonds_accepted": 0, "angle_from_the_leaving_atom": 120}, {"atoms": "Si2–N3", "group": "NH₂", "length_ang": 1.739, "bond_order": 0.74, "charge": -1.01, "hydrogen_bonds_accepted": 1, "angle_from_the_leaving_atom": 115}, {"atoms": "Si2–F4", "group": "F", "length_ang": 1.649, "bond_order": 0.57, "charge": -0.61, "hydrogen_bonds_accepted": 0, "angle_from_the_leaving_atom": 99}, {"atoms": "Si2–O12", "group": "OH₂", "length_ang": 2.588, "bond_order": 0.12, "charge": -0.75, "hydrogen_bonds_accepted": 1, "angle_from_the_leaving_atom": 80}]}, {"point": "intermediate 3", "what": "an adduct", "molecules": "Si₂H₁₀N₃OF + OH⁻ + 5 H₂O", "free_energy_at_25_C_kJ_per_mol": {"ωB97M-V": 40.5, "PBE0-D3(BJ)": 35.1, "r²SCAN-D4": 27.8, "LC-ωPBE-D3(BJ)": 39.9, "ωB97M-V in C-PCM": 41.1}, "energy_without_thermal_terms_by_ωB97M-V_kJ_per_mol": -41.9, "centre": "Si2", "centre's_charge": 1.79, "centre's_neighbours": [{"atoms": "Si2–N5", "group": "NH(Si), which leaves", "length_ang": 1.736, "bond_order": 0.75, "charge": -1.18, "hydrogen_bonds_accepted": 0}, {"atoms": "Si2–N1", "group": "NH₂", "length_ang": 1.752, "bond_order": 0.74, "charge": -1.01, "hydrogen_bonds_accepted": 1, "angle_from_the_leaving_atom": 123}, {"atoms": "Si2–N3", "group": "NH₂", "length_ang": 1.754, "bond_order": 0.73, "charge": -1.0, "hydrogen_bonds_accepted": 1, "angle_from_the_leaving_atom": 118}, {"atoms": "Si2–F4", "group": "F", "length_ang": 1.722, "bond_order": 0.47, "charge": -0.64, "hydrogen_bonds_accepted": 0, "angle_from_the_leaving_atom": 91}, {"atoms": "Si2–O12", "group": "OH₂", "length_ang": 1.93, "bond_order": 0.39, "charge": -0.74, "hydrogen_bonds_accepted": 0, "angle_from_the_leaving_atom": 88}]}, {"point": "saddle 5", "what": "Between the two ends of its descents, H30 moves from O11 to O7 and H32 moves from O12 to O11.", "unstable_mode_per_cm": "858i", "that_mode_mostly_changes": ["O7–H30", "O11–H30"], "free_energy_at_25_C_kJ_per_mol": {"ωB97M-V": 39.9, "PBE0-D3(BJ)": 34.1, "r²SCAN-D4": 23.3, "LC-ωPBE-D3(BJ)": 39.6, "ωB97M-V in C-PCM": 41.5}, "energy_without_thermal_terms_by_ωB97M-V_kJ_per_mol": -40.5, "note": "By ωB97M-V, with the thermal terms, it lies under a neighbouring minimum, and so is no barrier from that side.", "centre": "Si2", "centre's_charge": 1.79, "centre's_neighbours": [{"atoms": "Si2–N5", "group": "NH(Si), which leaves", "length_ang": 1.738, "bond_order": 0.75, "charge": -1.18, "hydrogen_bonds_accepted": 0}, {"atoms": "Si2–N1", "group": "NH₂", "length_ang": 1.752, "bond_order": 0.74, "charge": -1.0, "hydrogen_bonds_accepted": 1, "angle_from_the_leaving_atom": 124}, {"atoms": "Si2–N3", "group": "NH₂", "length_ang": 1.756, "bond_order": 0.72, "charge": -1.0, "hydrogen_bonds_accepted": 1, "angle_from_the_leaving_atom": 118}, {"atoms": "Si2–F4", "group": "F", "length_ang": 1.731, "bond_order": 0.46, "charge": -0.65, "hydrogen_bonds_accepted": 0, "angle_from_the_leaving_atom": 91}, {"atoms": "Si2–O12", "group": "OH₂", "length_ang": 1.904, "bond_order": 0.41, "charge": -0.75, "hydrogen_bonds_accepted": 0, "angle_from_the_leaving_atom": 89}], "other_changing_bonds": [{"atoms": "O7–H30", "length_ang": 1.251, "bond_order": 0.4}, {"atoms": "O11–H30", "length_ang": 1.182, "bond_order": 0.46}, {"atoms": "O11–H32", "length_ang": 1.462, "bond_order": 0.24}, {"atoms": "O12–H32", "length_ang": 1.054, "bond_order": 0.61}]}, "intermediate 1", "saddle 2", "intermediate 2", "saddle 3", "the products' complex"], "barrier_at_25_C_kJ_per_mol": {"ωB97M-V": 52.3, "PBE0-D3(BJ)": 53.7, "r²SCAN-D4": 47.4, "LC-ωPBE-D3(BJ)": 57.9, "ωB97M-V in C-PCM": 57.0}}, "other_minima": [{"point": "intermediate 4", "what": "an adduct", "molecules": "Si₂H₉N₃OF⁻ + 6 H₂O", "free_energy_at_25_C_kJ_per_mol": {"ωB97M-V": -17.4, "PBE0-D3(BJ)": -17.3, "r²SCAN-D4": -26.3, "LC-ωPBE-D3(BJ)": -14.3, "ωB97M-V in C-PCM": -16.1}, "energy_without_thermal_terms_by_ωB97M-V_kJ_per_mol": -112.8, "centre": "Si2", "centre's_charge": 1.77, "centre's_neighbours": [{"atoms": "Si2–N5", "group": "NH(Si), which leaves", "length_ang": 1.75, "bond_order": 0.73, "charge": -1.18, "hydrogen_bonds_accepted": 0}, {"atoms": "Si2–N1", "group": "NH₂", "length_ang": 1.766, "bond_order": 0.72, "charge": -1.0, "hydrogen_bonds_accepted": 1, "angle_from_the_leaving_atom": 121}, {"atoms": "Si2–N3", "group": "NH₃", "length_ang": 2.063, "bond_order": 0.37, "charge": -0.77, "hydrogen_bonds_accepted": 0, "angle_from_the_leaving_atom": 88}, {"atoms": "Si2–F4", "group": "F", "length_ang": 1.749, "bond_order": 0.45, "charge": -0.65, "hydrogen_bonds_accepted": 0, "angle_from_the_leaving_atom": 90}, {"atoms": "Si2–O7", "group": "O", "length_ang": 1.625, "bond_order": 0.84, "charge": -1.03, "hydrogen_bonds_accepted": 3, "angle_from_the_leaving_atom": 119}]}, {"point": "intermediate 5", "what": "an adduct", "molecules": "Si₂H₁₀N₃OF + OH⁻ + 5 H₂O", "free_energy_at_25_C_kJ_per_mol": {"ωB97M-V": -13.5, "PBE0-D3(BJ)": -15.6, "r²SCAN-D4": -24.2, "LC-ωPBE-D3(BJ)": -11.8, "ωB97M-V in C-PCM": -12.7}, "energy_without_thermal_terms_by_ωB97M-V_kJ_per_mol": -106.0, "centre": "Si2", "centre's_charge": 1.8, "centre's_neighbours": [{"atoms": "Si2–N5", "group": "NH(Si), which leaves", "length_ang": 1.742, "bond_order": 0.75, "charge": -1.18, "hydrogen_bonds_accepted": 0}, {"atoms": "Si2–N1", "group": "NH₂", "length_ang": 1.745, "bond_order": 0.75, "charge": -1.02, "hydrogen_bonds_accepted": 1, "angle_from_the_leaving_atom": 124}, {"atoms": "Si2–N3", "group": "NH₃", "length_ang": 1.999, "bond_order": 0.42, "charge": -0.78, "hydrogen_bonds_accepted": 0, "angle_from_the_leaving_atom": 89}, {"atoms": "Si2–F4", "group": "F", "length_ang": 1.725, "bond_order": 0.47, "charge": -0.64, "hydrogen_bonds_accepted": 0, "angle_from_the_leaving_atom": 90}, {"atoms": "Si2–O7", "group": "OH", "length_ang": 1.678, "bond_order": 0.69, "charge": -0.91, "hydrogen_bonds_accepted": 1, "angle_from_the_leaving_atom": 118}]}], "ways_into_side_wells": [{"from": "intermediate 1", "to": "intermediate 4", "point": "saddle 6", "what": "Between the two ends of its descents, H22 moves from O7 to O9 and H26 moves from O9 to N1.", "unstable_mode_per_cm": "944i", "that_mode_mostly_changes": ["N1–H26", "O9–H26"], "free_energy_at_25_C_kJ_per_mol": {"ωB97M-V": 13.8, "PBE0-D3(BJ)": 9.0, "r²SCAN-D4": 3.5, "LC-ωPBE-D3(BJ)": 13.5, "ωB97M-V in C-PCM": 12.6}, "energy_without_thermal_terms_by_ωB97M-V_kJ_per_mol": -60.8, "centre": "Si2", "centre's_charge": 1.78, "centre's_neighbours": [{"atoms": "Si2–N5", "group": "NH(Si), which leaves", "length_ang": 1.747, "bond_order": 0.74, "charge": -1.18, "hydrogen_bonds_accepted": 0}, {"atoms": "Si2–N1", "group": "NH₂", "length_ang": 1.895, "bond_order": 0.55, "charge": -0.91, "hydrogen_bonds_accepted": 1, "angle_from_the_leaving_atom": 94}, {"atoms": "Si2–N3", "group": "NH₂", "length_ang": 1.756, "bond_order": 0.74, "charge": -1.0, "hydrogen_bonds_accepted": 1, "angle_from_the_leaving_atom": 125}, {"atoms": "Si2–F4", "group": "F", "length_ang": 1.761, "bond_order": 0.43, "charge": -0.65, "hydrogen_bonds_accepted": 0, "angle_from_the_leaving_atom": 88}, {"atoms": "Si2–O7", "group": "OH", "length_ang": 1.712, "bond_order": 0.63, "charge": -0.86, "hydrogen_bonds_accepted": 2, "angle_from_the_leaving_atom": 117}], "other_changing_bonds": [{"atoms": "N1–H26", "length_ang": 1.338, "bond_order": 0.4}, {"atoms": "O9–H26", "length_ang": 1.18, "bond_order": 0.47}], "other_imaginary_modes_counted_as_real_per_cm": ["45i", "6i"]}], "net_reaction": {"about": "That bond's reaction with the neutral reagent, between separate molecules in the continuum with no explicit water, each at 1 mol/L but for water, which is pure. Against eight measured equilibria, ωB97M-V's net reactions are 28 kJ/mol (109%) too favourable for the four in which HF replaces a borate's OH, and 6 (47%) off on average for the rest.", "smiles": "N[Si](N)(F)N[SiH3] + O >> N[SiH3] + N[Si](N)(O)F", "free_energy_at_25_C_kJ_per_mol": {"ωB97M-V": -39.7, "PBE0-D3(BJ)": -36.4, "r²SCAN-D4": -41.8, "LC-ωPBE-D3(BJ)": -35.8, "CCSD(T)": -38.2, "ωB97M-V in C-PCM": -43.9}, "energy_without_thermal_terms_by_ωB97M-V_kJ_per_mol": -24.5}, "other_saddles_or_held_points": {"about": "These are the structures' own B3LYP-D4 energies, with no thermal terms, above the reactants' complex. None is on the paths above.", "list": [{"between": ["intermediate 5", "intermediate 4"], "is_a_saddle": true, "energy_kJ_per_mol": -39.0, "changing_bonds_ang": ["O–H 1.13", "O–H 1.32"]}, {"between": ["intermediate 5", "intermediate 1"], "is_a_saddle": true, "energy_kJ_per_mol": -14.1, "changing_bonds_ang": ["N–H 1.35", "O–H 1.17"]}, {"between": ["intermediate 4", "an adduct"], "is_a_saddle": true, "energy_kJ_per_mol": -0.8, "changing_bonds_ang": ["N–H 1.23", "O–H 1.31"]}, {"between": ["the products' complex", "an adduct"], "is_a_saddle": true, "energy_kJ_per_mol": 13.7, "changing_bonds_ang": ["Si–N 2.83"]}, {"between": ["the products' complex", "intermediate 1"], "is_a_saddle": true, "energy_kJ_per_mol": 23.6, "changing_bonds_ang": ["Si–N 1.97", "N–H 1.22", "O–H 1.31"]}]}, "starts_in_the_search": 8349, "series": ["Si–NHSiH₃, with NH₂ or F on the centre, in which what changes is the number of F groups on the centre", "Si(NH₂)₂F–NHSiH₃ with each etchant"], "structures_ang": {"the separate cluster": ["N 1.978 -0.869 -0.623", "Si 0.960 0.347 0.002", "N 0.680 -0.005 1.632", "F 1.819 1.703 -0.305", "N -0.572 0.676 -0.695", "Si -2.114 -0.007 -0.296", "H 1.685 -1.843 -0.571", "H 2.507 -0.700 -1.476", "H 1.382 -0.459 2.212", "H -0.009 0.494 2.191", "H -0.570 1.290 -1.511", "H -3.070 0.368 -1.366", "H -2.635 0.493 1.004", "H -2.042 -1.488 -0.196"], "the reactants' complex": ["N 0.162 1.289 -1.589", "Si 0.097 2.130 -0.100", "N 1.614 2.088 0.682", "F -0.383 3.624 -0.560", "N -1.085 1.631 1.022", "Si -2.802 1.848 0.989", "O 1.525 -2.336 0.031", "O -1.903 -0.731 -1.549", "O -0.312 -1.978 -3.513", "O 1.953 -1.092 -2.157", "O -0.439 -0.609 2.951", "O 2.032 -0.571 1.882", "O -1.025 -2.178 0.618", "H 0.862 0.551 -1.728", "H 0.067 1.835 -2.445", "H 1.713 2.543 1.590", "H 2.451 2.243 0.121", "H -0.766 0.989 1.756", "H -3.204 2.309 -0.362", "H -3.487 0.571 1.308", "H -3.268 2.862 1.975", "H 1.953 -3.198 0.130", "H -1.633 -1.233 -0.739", "H -1.286 0.039 -1.563", "H 0.553 -1.706 -3.130", "H -0.961 -1.607 -2.873", "H 1.845 -1.634 -1.284", "H 2.870 -1.214 -2.440", "H 0.517 -0.622 2.668", "H -0.447 -0.884 3.879", "H 1.888 -1.276 1.165", "H 1.943 0.291 1.418", "H -1.001 -1.676 1.458", "H -0.045 -2.298 0.387"], "saddle 1": ["N -0.736 -2.317 -1.593", "Si -1.467 -1.423 -0.331", "N -1.091 0.268 -0.397", "F -3.045 -1.432 -0.816", "N -1.657 -2.135 1.224", "Si -3.108 -2.488 2.091", "O 1.015 -1.401 0.588", "O 0.111 3.267 1.048", "O 1.536 3.296 -1.323", "O 3.163 1.546 0.286", "O 1.044 0.953 1.759", "O 2.723 -0.514 -1.519", "O 0.547 0.944 -2.500", "H 0.274 -2.426 -1.605", "H -1.181 -3.199 -1.847", "H -1.918 0.865 -0.462", "H -0.502 0.615 0.366", "H -0.786 -2.363 1.700", "H -2.725 -2.944 3.451", "H -3.922 -3.558 1.453", "H -3.989 -1.296 2.214", "H 1.628 -1.237 -0.160", "H 0.439 2.354 1.373", "H -0.848 3.173 0.945", "H 0.960 3.348 -0.522", "H 1.175 2.536 -1.830", "H 2.772 2.234 -0.293", "H 2.403 1.314 0.910", "H 1.176 0.915 2.717", "H 1.050 -0.534 1.106", "H 1.990 -0.085 -2.013", "H 3.002 0.193 -0.886", "H 0.079 0.861 -3.344", "H -0.111 0.669 -1.788"], "intermediate 1": ["N -1.795 1.404 0.277", "Si -0.405 0.476 0.847", "N 1.216 0.939 0.309", "F -0.231 1.626 2.192", "N -0.539 -0.792 2.047", "Si -0.402 -0.620 3.749", "O 2.115 -0.469 -3.118", "O -0.849 3.056 -1.735", "O -0.413 0.540 -2.930", "O 1.659 -2.310 -1.043", "O -2.936 -1.992 -0.711", "O -0.614 -0.656 -0.521", "O 2.933 -1.045 1.124", "H -2.262 1.974 0.980", "H -2.497 0.878 -0.243", "H 1.561 1.832 0.655", "H 1.388 0.883 -0.693", "H -0.699 -1.735 1.700", "H -1.456 0.225 4.376", "H -0.539 -1.982 4.344", "H 0.909 -0.085 4.209", "H 2.756 0.200 -2.835", "H -1.219 2.513 -0.971", "H -1.606 3.553 -2.080", "H -0.518 1.489 -2.696", "H 1.236 -0.009 -3.094", "H 1.892 -1.701 -1.782", "H 2.177 -1.973 -0.277", "H -3.252 -1.819 -1.610", "H -2.074 -1.496 -0.647", "H 0.119 -1.299 -0.625", "H -0.557 0.081 -2.058", "H 2.311 -0.281 0.901", "H 2.594 -1.404 1.958"], "saddle 2": ["N 1.924 -0.299 1.857", "Si 1.053 -0.984 0.509", "N -0.622 -1.495 0.620", "F 1.558 -2.585 1.003", "N 0.481 0.743 -0.107", "Si 1.614 1.837 -0.892", "O -0.850 1.902 1.698", "O -0.100 0.364 3.790", "O -1.649 -1.974 -1.965", "O -2.274 0.779 -1.913", "O -3.188 1.294 0.667", "O 1.862 -1.213 -0.978", "O 0.639 -1.247 -3.410", "H 2.654 -0.874 2.273", "H 2.228 0.671 1.828", "H -1.318 -0.784 0.839", "H -0.797 -2.321 1.189", "H -0.296 0.595 -0.768", "H 1.799 1.508 -2.324", "H 1.088 3.224 -0.799", "H 2.919 1.786 -0.193", "H -0.660 2.851 1.691", "H -0.470 1.008 3.130", "H 0.641 -0.017 3.261", "H -0.883 -1.828 -2.564", "H -1.259 -1.888 -1.052", "H -2.630 0.932 -1.007", "H -2.132 -0.193 -1.962", "H -3.477 0.491 1.125", "H -2.313 1.547 1.103", "H 2.361 -2.044 -0.993", "H 1.128 -1.196 -2.550", "H -0.128 1.347 0.812", "H 1.098 -1.933 -3.918"], "intermediate 2": ["N -1.707 1.820 0.651", "Si -1.421 0.161 0.179", "N -2.357 -1.206 0.723", "F -2.405 0.332 -1.211", "N -0.223 -0.043 1.852", "Si 0.957 -1.387 1.739", "O 1.990 1.561 -0.752", "O -1.585 -3.267 -1.218", "O 2.654 -1.737 -2.249", "O 1.742 2.197 1.913", "O -0.026 -0.155 -0.665", "O -0.013 3.592 -0.801", "O 0.055 -1.706 -2.643", "H -1.578 2.090 1.624", "H -2.584 2.214 0.312", "H -3.322 -1.237 0.399", "H -2.318 -1.516 1.691", "H -0.788 -0.099 2.707", "H 0.354 -2.545 1.056", "H 2.173 -0.910 1.056", "H 1.307 -1.781 3.128", "H 2.772 1.153 -1.150", "H -1.831 -2.642 -0.498", "H -0.995 -2.718 -1.812", "H 1.659 -1.715 -2.435", "H 2.761 -1.215 -1.441", "H 1.933 2.022 0.961", "H 1.312 3.066 1.918", "H -0.059 -0.745 -1.529", "H -0.597 2.974 -0.288", "H 0.796 3.063 -0.938", "H 1.274 0.863 -0.756", "H 0.328 0.831 1.946", "H -0.258 -1.313 -3.470"], "saddle 3": ["N -1.709 1.826 0.662", "Si -1.425 0.177 0.143", "N -2.370 -1.188 0.695", "F -2.446 0.377 -1.222", "N -0.213 -0.058 1.848", "Si 0.961 -1.395 1.683", "O 1.936 1.557 -0.782", "O -1.655 -3.269 -1.193", "O 2.751 -1.691 -2.184", "O 1.777 2.192 1.883", "O -0.052 -0.132 -0.704", "O -0.030 3.614 -0.771", "O 0.105 -1.696 -2.545", "H -1.570 2.066 1.641", "H -2.596 2.219 0.351", "H -3.346 -1.185 0.402", "H -2.318 -1.492 1.665", "H -0.770 -0.133 2.706", "H 0.349 -2.542 0.990", "H 2.168 -0.910 0.991", "H 1.342 -1.826 3.054", "H 2.700 1.139 -1.204", "H -1.893 -2.622 -0.486", "H -1.023 -2.756 -1.763", "H 1.764 -1.695 -2.361", "H 2.838 -1.257 -1.322", "H 1.932 2.008 0.925", "H 1.344 3.059 1.896", "H -0.032 -0.843 -1.612", "H -0.615 2.993 -0.260", "H 0.768 3.075 -0.933", "H 1.200 0.865 -0.774", "H 0.333 0.816 1.948", "H -0.206 -1.292 -3.368"], "the products' complex": ["N 1.319 0.657 -1.490", "Si 0.504 -0.899 -1.377", "N 2.342 -1.723 -1.026", "F -0.997 -0.160 -1.904", "N -1.098 2.238 1.870", "Si -1.805 3.205 0.614", "O -0.019 -1.438 0.049", "O 1.783 1.745 1.029", "O 1.567 -0.854 2.130", "O 0.488 -1.944 -2.707", "O 0.189 -4.002 0.554", "O -1.972 -0.475 1.515", "O -3.494 -0.191 -0.761", "H 2.279 0.666 -1.834", "H 0.796 1.378 -1.985", "H 2.237 -2.727 -0.859", "H 2.769 -1.334 -0.182", "H -0.082 2.110 1.790", "H -3.282 3.142 0.746", "H -1.412 4.643 0.634", "H -1.385 2.637 -0.688", "H 1.612 1.373 0.111", "H -1.328 2.498 2.830", "H 2.593 2.270 0.947", "H 3.017 -1.618 -1.789", "H 0.975 -1.118 1.369", "H -0.309 -1.844 -3.246", "H -1.232 -0.844 0.936", "H 0.093 -3.020 0.335", "H -0.431 -4.450 -0.039", "H -3.101 -0.289 0.141", "H -1.696 0.459 1.685", "H 1.770 0.080 1.917", "H -2.689 -0.175 -1.316"], "saddle 4": ["N -3.164 0.674 1.108", "Si -1.484 0.769 1.427", "N -0.755 2.338 1.256", "F -1.467 0.631 3.070", "N -0.460 -0.550 1.028", "Si 0.391 -1.594 2.113", "O 1.964 -1.216 -1.796", "O -2.280 -1.574 -1.974", "O 1.084 1.226 -1.850", "O 3.397 -0.328 0.274", "O 0.086 -2.966 -1.648", "O -1.459 0.984 -1.152", "O 1.948 2.094 0.726", "H -3.481 0.574 0.147", "H -3.711 0.070 1.720", "H -0.925 2.951 2.057", "H -1.001 2.852 0.410", "H -0.382 -0.796 0.044", "H -0.523 -2.360 3.004", "H 1.168 -2.564 1.307", "H 1.318 -0.845 3.001", "H 2.541 -1.396 -2.552", "H -2.033 -0.662 -1.706", "H -1.444 -2.089 -1.870", "H 1.470 1.604 -1.033", "H 1.434 0.265 -1.871", "H 2.881 -0.696 -0.505", "H 2.925 0.496 0.501", "H 0.229 -3.608 -2.359", "H 0.856 -2.287 -1.734", "H -0.512 1.110 -1.463", "H -1.961 1.725 -1.522", "H 0.989 2.204 1.000", "H 2.358 2.964 0.838"], "intermediate 3": ["N -2.230 1.481 0.574", "Si -0.894 0.561 1.237", "N 0.735 0.979 0.737", "F -0.776 1.581 2.621", "N -1.117 -0.838 2.240", "Si -1.056 -0.888 3.959", "O 1.642 -0.406 -2.647", "O -1.096 3.117 -1.396", "O -0.753 0.581 -2.597", "O 1.040 -2.103 -0.766", "O 2.312 -1.696 -4.812", "O -1.047 -0.595 -0.301", "O 2.436 -1.080 1.490", "H -2.722 2.071 1.243", "H -2.916 0.971 0.020", "H 1.094 1.851 1.122", "H 0.949 0.942 -0.258", "H -1.293 -1.728 1.778", "H -2.123 -0.093 4.625", "H -1.241 -2.308 4.366", "H 0.242 -0.427 4.520", "H 2.337 0.206 -2.364", "H -1.539 2.597 -0.663", "H -1.808 3.629 -1.808", "H -0.756 1.527 -2.336", "H 0.225 0.283 -2.651", "H 1.346 -1.454 -1.496", "H 1.611 -1.901 0.007", "H 2.718 -2.520 -4.508", "H 2.077 -1.191 -3.959", "H -0.287 -1.260 -0.397", "H -1.037 -0.113 -1.198", "H 1.824 -0.305 1.309", "H 2.104 -1.472 2.311"], "saddle 5": ["N -2.266 0.832 0.007", "Si -0.926 0.246 0.970", "N 0.672 0.896 0.643", "F -1.210 1.441 2.189", "N -1.055 -1.017 2.157", "Si -1.172 -0.814 3.861", "O 1.829 -0.493 -2.617", "O -1.101 2.717 -1.729", "O 1.611 2.224 -2.422", "O 1.773 -2.182 -0.535", "O -0.590 -0.565 -2.809", "O -0.662 -1.093 -0.358", "O 2.619 -0.721 1.730", "H -2.966 1.374 0.510", "H -2.737 0.171 -0.609", "H 0.817 1.851 0.967", "H 1.007 0.830 -0.316", "H -1.012 -1.979 1.827", "H -2.431 -0.160 4.311", "H -1.138 -2.172 4.472", "H -0.047 -0.035 4.446", "H 2.266 -0.777 -3.432", "H -1.531 2.039 -1.133", "H -1.643 2.718 -2.532", "H 0.667 2.348 -2.181", "H 1.727 1.241 -2.507", "H 1.921 -1.574 -1.317", "H 2.211 -1.748 0.230", "H -0.859 -1.359 -3.293", "H 0.592 -0.559 -2.792", "H 0.209 -1.584 -0.301", "H -0.720 -0.839 -1.379", "H 1.889 -0.097 1.425", "H 2.258 -1.158 2.517"], "intermediate 4": ["N -2.253 -0.373 0.124", "Si -0.800 0.226 -0.679", "N -0.411 1.260 1.064", "F -1.294 -0.563 -2.159", "N -0.788 1.761 -1.520", "Si -1.110 1.993 -3.193", "O 0.590 -0.600 -0.509", "O -0.234 -1.029 3.315", "O 2.047 -0.778 1.674", "O 2.590 0.666 -1.628", "O 0.455 -3.188 -0.467", "O -1.464 -2.654 1.510", "O 2.804 1.806 0.952", "H -2.999 -0.661 -0.508", "H 1.796 0.162 -1.249", "H -1.077 2.008 1.274", "H 0.522 1.684 1.022", "H -0.528 2.602 -1.011", "H -2.490 1.620 -3.606", "H -0.953 3.449 -3.471", "H -0.176 1.275 -4.102", "H -2.662 0.191 0.867", "H -0.685 -1.697 2.734", "H -0.246 -1.407 4.206", "H -0.400 0.631 1.874", "H 1.382 -0.876 2.387", "H 2.221 1.217 -2.334", "H -1.804 -1.857 1.004", "H 0.528 -2.173 -0.534", "H 1.325 -3.485 -0.165", "H 2.796 1.573 -0.003", "H -0.765 -3.003 0.911", "H 1.479 -0.722 0.841", "H 2.604 0.940 1.377"], "intermediate 5": ["N -1.446 0.103 -0.642", "Si -0.015 0.995 -1.094", "N 0.197 1.554 0.813", "F -0.216 0.540 -2.746", "N -0.011 2.672 -1.564", "Si -0.177 3.274 -3.171", "O 1.452 0.183 -1.036", "O -2.352 -0.195 2.439", "O 2.516 -0.666 1.333", "O 0.265 -0.635 2.645", "O 1.342 -2.439 -1.964", "O -0.167 -3.151 2.173", "O -0.982 -2.695 -0.440", "H -1.118 -1.710 -0.472", "H -1.893 0.267 0.259", "H 0.210 0.767 1.501", "H -0.564 2.175 1.103", "H 0.099 3.388 -0.849", "H -1.468 2.917 -3.817", "H -0.122 4.760 -3.086", "H 0.908 2.845 -4.092", "H -2.154 0.002 -1.367", "H -1.368 -0.386 2.526", "H -2.752 -1.054 2.239", "H 1.064 2.079 0.958", "H 1.667 -0.705 1.892", "H 0.469 -0.433 3.569", "H 0.033 -2.181 2.416", "H 1.852 -0.044 -0.161", "H 1.453 -1.487 -1.741", "H -0.694 -2.883 0.485", "H 0.692 -3.598 2.184", "H 2.752 -1.590 1.162", "H 0.529 -2.672 -1.458"], "saddle 6": ["N 1.114 -0.839 1.807", "Si 0.921 0.502 0.482", "N -0.201 1.406 1.487", "F 0.688 1.700 -0.787", "N 2.635 0.815 0.363", "Si 3.394 1.958 -0.676", "O 0.254 -0.639 -0.605", "O -3.661 0.774 -1.464", "O -0.557 -2.588 1.155", "O -3.001 -1.917 2.132", "O -2.925 0.714 1.235", "O -1.326 0.060 -2.670", "O 1.964 -1.467 -2.616", "H 1.061 -0.491 2.767", "H 2.013 -1.320 1.741", "H -0.131 1.304 2.498", "H -0.303 2.393 1.259", "H 3.257 0.310 0.991", "H 2.984 3.369 -0.439", "H 4.859 1.886 -0.405", "H 3.212 1.686 -2.126", "H -0.061 -1.470 -0.178", "H -2.834 0.508 -1.943", "H -4.297 0.068 -1.653", "H -0.156 -3.466 1.226", "H 0.222 -1.810 1.581", "H -3.025 -0.981 1.822", "H -2.124 -2.243 1.805", "H -1.953 0.930 1.265", "H 1.360 -1.159 -1.900", "H -0.725 -0.150 -1.906", "H -0.917 0.820 -3.109", "H -3.173 0.738 0.283", "H 1.432 -1.402 -3.423"]}, "run_times": ["search by a learned potential (OrbMol-v2) plus a model of solvation (34 atoms): 887 s on 32 vCPUs (Intel Xeon).", "convergence of saddles, with the descents to their ends, by B3LYP-D4 in C-PCM water, in PySCF, 11 runs (34 atoms): 436 to 1,992 s each on 16 vCPUs (AMD EPYC, Intel Xeon).", "relaxation of the lowest candidates by B3LYP-D4 in C-PCM water, in PySCF, 9 runs (34 atoms): 61 to 1,021 s each on 16 vCPUs (AMD EPYC, Intel Xeon).", "vibrations by B3LYP-D4 in C-PCM water, in PySCF, 13 runs (34 atoms): 719 to 1,455 s each on 32 vCPUs (AMD EPYC, Intel Xeon).", "def2-TZVPD single points in PySCF, in four functionals in SMD water, and in ωB97M-V also in C-PCM and a vacuum, 16 runs (34 atoms): 674 to 1,118 s each on 8 vCPUs (AMD EPYC, Intel Xeon).", "search by a learned potential (OrbMol-v2) plus a model of solvation, 3 runs (14 to 20 atoms): 185 to 803 s each on 16 vCPUs (AMD EPYC).", "relaxation of the lowest candidates by B3LYP-D4 in C-PCM water, in PySCF, 5 runs (3 to 20 atoms): 17 to 267 s each on 4 vCPUs (AMD EPYC).", "vibrations by B3LYP-D4 in C-PCM water, in PySCF, 2 runs (14 to 20 atoms): 147 to 323 s each on 16 vCPUs (AMD EPYC).", "search by a learned potential (OrbMol-v2) plus a model of solvation, 3 runs (3 to 10 atoms): 10 to 41 s each on 4 vCPUs (AMD EPYC).", "vibrations by B3LYP-D4 in C-PCM water, in PySCF, 3 runs (3 to 10 atoms): 7 to 106 s each on 4 vCPUs (AMD EPYC).", "def2-TZVPD single points in PySCF, in four functionals in SMD water, and in ωB97M-V also in C-PCM and a vacuum, 5 runs (3 to 20 atoms): 18 to 290 s each on 4 vCPUs (AMD EPYC)."]}